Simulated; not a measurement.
{"formula": "K2PdS8O26", "space_group": "P-1", "property": "relaxed structure and formation energy", "method": {"name": "r²SCAN", "program": "dft", "known_error": "On oxides and halides in our tests, it missed measured formation enthalpies by 0.07 eV per atom and volumes by 1% on average. Its competing phases and elements may have used any of our builds. Put on one zero, their energies agreed within 0.13 meV per atom in nine of ten, but about one magnetic run in fifty ended in another state."}, "notes": ["The hull is built from a list of measured and predicted phases of these elements, in the same method. Most of those were relaxed by a learned potential and then loosely by DFT, which in a few left the potential's cell as it was.", "In our tests the cohesive energies of 22 transition metals missed by 0.4 eV per atom on average, and a compound carries its elements' errors in proportion.", "A label such as S1 counts that element's sites, in the structure's order.", "Our list of phases has no other structure of this formula, so none was compared.", "In our tests on compounds of Rh, Ir, Pd, Pt or Au with oxygen or a halogen, the gap in r²SCAN was typically 30 to 50% narrower than HSE06's, which may itself be too wide."], "caution": "Some of these results are doubtful; see the notes after them.", "values": {"formation_energy_eV_per_atom": -1.338, "energy_above_hull_meV_per_atom": 0, "cohesive_energy_eV_per_atom": 4.13, "band_gap_eV": 2.07, "gap_is_direct": true, "least_direct_gap_eV": 2.07, "density_g_per_cm3": 2.62, "volume_Å3_per_atom": 14.69, "magnetic_order": "none", "dimensions_of_bonding": 3, "is_polar": false, "nearest_neighbours_Å": {"S–O": 1.42, "Pd–O": 2.02, "K–O": 2.79}, "neighbours": {"K": "8 O at 2.79 to 2.92 Å", "Pd": "4 O (2 at 2.02 and 2 at 2.03 Å) [PdO₄ square]", "S1 and S2": "4 O (3 at 1.42 to 1.48 and 1 at 1.75 Å)", "S3 and S4": "4 O at 1.42 to 1.63 Å", "O1, O4, O7, O8, O9, O10, O12 and O13": "1 S at 1.42 to 1.43 Å and 1 K at 2.79 to 2.92 Å", "O2 and O5": "2 S (1 at 1.56 and 1 at 1.75 Å) (122 to 123° apart)", "O3 and O6": "1 S at 1.48 Å and 1 Pd at 2.02 to 2.03 Å (S–O–Pd 123 to 132°)", "O11": "2 S at 1.63 Å (126° apart)"}, "lowest_mixture_of_other_formulas": [{"formula": "K2S5O16", "space_group": "Pbcn", "share_of_atoms": 0.622, "formation_energy_eV_per_atom": -1.473, "structure_is_from": "the Materials Project"}, {"formula": "PdS2O7", "space_group": "P2_1/c", "share_of_atoms": 0.27, "formation_energy_eV_per_atom": -1.104, "structure_is_from": "the Materials Project"}, {"formula": "SO3", "space_group": "P2_1/c", "share_of_atoms": 0.108, "formation_energy_eV_per_atom": -1.117, "structure_is_from": "the Materials Project"}], "energy_above_that_mixture_meV_per_atom": -3}, "structure": {"cell": {"a": 7.427, "b": 8.743, "c": 8.993, "alpha": 79.04, "beta": 90.18, "gamma": 71.87}, "sites": [["K", "2i", 0.3737, 0.7329, 0.6461], ["Pd", "1a", 0, 0, 0], ["S", "2i", 0.1292, 0.6838, 0.2725], ["S", "2i", 0.1706, 0.1741, 0.2048], ["S", "2i", 0.2784, 0.2205, 0.6884], ["S", "2i", 0.3752, 0.3071, 0.9675], ["O", "2i", 0.0207, 0.7535, 0.7623], ["O", "2i", 0.083, 0.3573, 0.6822], ["O", "2i", 0.089, 0.7616, 0.1097], ["O", "2i", 0.149, 0.7863, 0.373], ["O", "2i", 0.1937, 0.3291, 0.0588], ["O", "2i", 0.2041, 0.0348, 0.1252], ["O", "2i", 0.2538, 0.5194, 0.2939], ["O", "2i", 0.2574, 0.071, 0.6653], ["O", "2i", 0.3219, 0.1457, 0.3146], ["O", "2i", 0.3547, 0.46, 0.87], ["O", "2i", 0.3505, 0.1766, 0.8672], ["O", "2i", 0.4009, 0.2956, 0.605], ["O", "2i", 0.4578, 0.7813, 0.9375]], "relaxed_in": "r²SCAN", "before_relaxation": {"source": "a calculated one from the Materials Project", "space_group": "P-1", "cell": {"a": 7.585, "b": 8.947, "c": 9.306, "alpha": 73.1, "beta": 89.1, "gamma": 72.06}, "sites": [["K", "2i", 0.3714, 0.7668, 0.6199], ["Pd", "1a", 0, 0, 0], ["S", "2i", 0.125, 0.6538, 0.2742], ["S", "2i", 0.167, 0.1409, 0.2173], ["S", "2i", 0.2814, 0.2645, 0.6987], ["S", "2i", 0.3668, 0.3112, 0.9866], ["O", "2i", 0.0209, 0.7941, 0.7494], ["O", "2i", 0.0859, 0.3974, 0.6864], ["O", "2i", 0.0866, 0.7503, 0.1114], ["O", "2i", 0.1388, 0.742, 0.3775], ["O", "2i", 0.1892, 0.3139, 0.0792], ["O", "2i", 0.1999, 0.0174, 0.1322], ["O", "2i", 0.2484, 0.4901, 0.296], ["O", "2i", 0.2702, 0.1199, 0.6697], ["O", "2i", 0.3167, 0.0942, 0.3308], ["O", "2i", 0.3374, 0.4764, 0.895], ["O", "2i", 0.3441, 0.1976, 0.881], ["O", "2i", 0.4047, 0.3501, 0.6246], ["O", "2i", 0.4659, 0.7867, 0.9204]]}}, "notes_on_the_results": {"notes": ["DFT reaches this structure both by itself and after a learned potential has taken the relaxation's first steps. No distortion of lower symmetry was looked for, except any that an order of spins or orbitals brings, so the crystal may be unstable against one.", "The crystal's relaxation moved far from the starting structure.", "Through its 4 O, Pd shares corners with 4 S. Through their 4 O, S1 and S2 each share corners with 1 Pd and 1 S (S–O–S 122 to 123°). Through their 4 O, S3 and S4 each share corners with 2 S (S–O–S 122 to 126°). That count leaves out K.", "The formation energy is relative to bcc K, fcc Pd (ferromagnetic in r²SCAN, unlike the real metal; the moments lower that metal by about 10 meV per Pd atom), orthorhombic S₈ and O₂ molecules.", "No moments survive from a start with parallel spins.", "The band gap is direct, at the zone-boundary point k = (0.5, 0.5, 0.5). Here k is in the reciprocal axes of the conventional cell."]}, "run_times": {"relaxation_and_ground_state": ["The learned potential PET-MAD, first guess at the structure, which DFT may not use (37 atoms): 34 s on 4 vCPUs (AMD EPYC).", "r²SCAN single point, 3 runs (37 atoms): from 11 s (18 k-points, spin-polarised) to 25 s (80 k-points) on 16 vCPUs (AMD EPYC), summing to 53 s.", "r²SCAN relaxation, 3 runs (37 atoms): from 10 s (12 k-points, 2 steps) to 28 s (18 k-points, 10 steps) on 16 vCPUs (AMD EPYC), summing to 62 s.", "r²SCAN single point with band energies, 2 runs (37 atoms, 18 k-points): 24 s (bands at 86 k-points) and 34 s (bands at 78 k-points) on 16 vCPUs (AMD EPYC).", "Together these used 48 vCPU-minutes."]}}